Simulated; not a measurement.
{"formula": "CsYbInTe3", "space_group": "Cmcm", "property": "plasma frequency and Fermi velocity", "method": {"name": "r²SCAN+rVV10", "program": "The DFT code and BoltzTraP2 26.3.1", "known_error": "In our tests on 28 metals, its plasma frequencies missed the measured ones by 13% in the median and were mostly too high, most of all in the magnets Fe and FeSn, at 1.7 and 2.6 times the measured."}, "notes": ["BoltzTraP2 interpolated the bands from 599 irreducible k-points. The sums over the Fermi surface are at 300 K, without spin–orbit coupling. The plasma frequency is Drude's, unscreened. All electrons are taken to have one mean free path λ, which isn't calculated. Correlations that make electrons heavier are left out.", "r²SCAN+rVV10 puts ytterbium's filled 4f states too high, so the real crystal may be a semiconductor, with no Fermi surface.", "These are the figures of the magnetic order that is given, and can change much with that order.", "The remaining notes are on the crystal's structure and ground state.", "r²SCAN binds trivalent Yb too weakly, by about 0.6 eV for each Yb atom beyond its usual error, and divalent YbCl₂ by 0.4, in our tests against measurement."], "caution": "Some of these results are doubtful; see the notes after them.", "structure": {"cell": {"a": 4.6, "b": 16.79, "c": 11.892}, "sites": [["Cs", "4c", 0, 0.2518, 0.25], ["Yb", "4a", 0, 0, 0], ["In", "4c", 0, 0.5388, 0.25], ["Te", "4c", 0, 0.9357, 0.25], ["Te", "8f", 0, 0.3747, 0.5519]], "relaxed_in": "r²SCAN+rVV10", "starting_structure": "a calculated one from the Open Quantum Materials Database"}, "values": {"plasma_frequency_eV": 1.09, "rms_fermi_velocity_1e5_m_per_s": 1.62, "resistivity_times_mean_free_path_1e-16_ohm_m2": 127, "lowest_plasma_frequency_eV": 0.15, "highest_plasma_frequency_eV": 1.65, "resistivity_times_mean_free_path_along_best_axis_1e-16_ohm_m2": 55.9, "resistivity_times_mean_free_path_along_worst_axis_1e-16_ohm_m2": null, "spin_polarisation_of_current_percent": 26}, "ground_state": {"method": "r²SCAN+rVV10", "program": "dft", "energy_above_hull_meV_per_atom": 25, "magnetic_order": "ferromagnetic", "kind_of_order_is_decided_in_this_method": false}, "notes_on_the_results": {"notes": ["The plasma frequency is 1.65 eV along a, 0.89 along c and 0.15 along b, with a root mean square of 1.09.", "The resistivity times λ is 55.9 × 10⁻¹⁶ Ω m² along a, 184 along c and 2700 along b, with a harmonic mean of 127. A product of over 999 isn't given as a value, since it is only rough, and the k-mesh's noise can make it far too low.", "The mean plasma frequency is 0.86 eV for the majority spin and 0.66 eV for the minority spin, which add in squares. In these sums the two spins have 0.04 and 0.62 states per eV and atom, with root-mean-square velocities of 4.99 and 1.01 × 10⁵ m/s. With one relaxation time, the current's spin polarisation is 26%, in favour of the majority spin.", "A plasma frequency under 0.2 eV may be mostly the k-mesh's noise.", "The remaining notes are on the crystal's structure and ground state.", "The magnetic order is undecided, since no order with opposed spins was tried. DFT often gives a metal weak moments that the real one lacks, so this one's may not be real.", "r²SCAN puts ytterbium's filled 4f states too high, which often closes a gap, and then makes its magnetic order unreliable. In that functional the crystal's electrons nearly fill whole bands, so the real one may well be a semiconductor.", "Spin–orbit coupling takes the ground state's density of states at the Fermi level from 0.56 to 2.17 per eV per atom. So large a change may come from a sharp peak, and is then unreliable.", "Its moment on Yb probably comes from its 4f states lying too high, since divalent Yb has none."]}, "run_times": {"this_property": ["r²SCAN+rVV10 single point with band energies, 7 runs (12 atoms, 270 k-points, spin-polarised): from 45 s to 2.5 min (both of those: bands at 320 k-points) on 16 vCPUs, summing to 10 min.", "BoltzTraP2, band interpolation and Boltzmann transport, 4 runs (12 atoms, 30 bands): from 7 s (42 irreducible k-points) to 9 s (599 irreducible k-points) on 4 vCPUs (AMD EPYC), summing to 33 s.", "Together these used 2.8 vCPU-hours."]}}